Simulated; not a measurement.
{"formula": "PtIn2", "space_group": "Fm-3m", "property": "surface energy and work function", "of": {"face": "(1 0 0)", "termination": "half a plane of Pt, with 2 In at 1.60 Å beneath it as cut"}, "method": {"name": "r²SCAN on a slab", "program": "dft", "known_error": "In our r²SCAN tests, work functions were 0.2 eV too low on average and up to 0.7 (37 faces of 16 crystals), and five elements' mean surface energies within 21% of measurement; compounds' are untested."}, "notes": ["The surface stress is rough: in our test on one face of a metal, it went from 0.8 to 1.9 N/m with the mesh and the thickness.", "The cut leaves half of one plane on each side, and a face that ends in a whole plane can have very different values.", "The cut breaks 19.5 Pt–In (2.77 Å) and 9.8 In–In (3.20 Å) bonds per nm², for the two new faces together.", "The slab is bare and stoichiometric. A learned potential (PET-OMat) chose its cut and starting positions, from which r²SCAN relaxed it. A reconstruction may have been missed, and no other thickness was tried.", "The values leave out spin–orbit coupling."], "structure": {"cell": {"a": 6.404}, "sites": [["Pt", "4a", 0, 0, 0], ["In", "8c", 0.25, 0.25, 0.25]], "relaxed_in": "r²SCAN", "starting_structure": "a measured one from the Crystallography Open Database", "slab": {"atoms": 30, "thickness_A": 16.0, "surface_cell": {"a": 6.4, "b": 6.4, "gamma": 90.0}}}, "values": {"surface_energy_J_per_m2": 1.26, "work_function_eV": 4.51, "tensile_surface_stress_averaged_over_directions_N_per_m": 0.3, "outer_atoms_move_out_from_slab_middle_A": {"Pt": -0.34}}, "ground_state": {"method": "r²SCAN", "program": "dft", "energy_above_hull_meV_per_atom": 0, "magnetic_order": "none"}, "notes_on_the_results": {"notes": ["Another cut of this face gives 1.26 J/m², as the mean of its two sides.", "Another cut of this face gives 1.29 J/m²."]}, "run_times": {"this_property": ["The learned potential PET-OMat, screening and relaxations of candidate slabs, 3 runs (at most 112 atoms): from 28 s (1 face) to 72 s (8 faces) on 16 vCPUs (Intel Xeon), summing to 2.2 min.", "r²SCAN relaxation in a fixed cell, 6 runs (cell with vacuum): from 26 s (12 atoms, 64 k-points, 3 steps) to 5.1 min (42 atoms, 24 k-points, 4 steps) on 16 vCPUs, summing to 17 min.", "r²SCAN single point, 5 runs: from 23 s (12 atoms, 144 k-points, cell with vacuum) to 71 s (6 atoms, 1,701 k-points) on 4 vCPUs, summing to 3.8 min.", "r²SCAN single point, 6 runs: from 27 s (15 atoms, 144 k-points, cell with vacuum) to 3.8 min (42 atoms, 60 k-points, cell with vacuum) on 16 vCPUs, summing to 9.0 min.", "Together these used 7.8 vCPU-hours.", "These runs were for 6 cuts of its faces together."]}}